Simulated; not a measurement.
{"formula": "CoV2Te6", "space_group": "C2/m", "property": "Bader charges", "method": {"name": "r²SCAN+rVV10, with Bader's analysis of the density", "program": "our DFT code", "known_error": "In our tests on over 100 crystals, our DFT code's and VASP's mean charges of an element differed by 0.01 e in the median, and by about 0.3 e at most, in perchlorates, where our DFT code's match a calculation with all the electrons."}, "notes": ["Sites are numbered by element in the order of the structure's list, and are given only where an element's atoms differ by 0.05 e or more.", "A Bader charge is not an oxidation state: in a salt it's usually smaller, and in an alloy it also counts how the atoms share the space.", "Our own script averages the atoms' charges, and gives any maximum of the density on a bond between two like atoms of a non-metal or metalloid to those atoms.", "Electrons between the atoms, as in an electride, count as an atom's unless the density has a maximum there.", "The values leave out spin–orbit coupling.", "The remaining notes are on the crystal's structure and ground state.", "r²SCAN+rVV10 can give a metal moments that are too large, or that the real one lacks, and can choose the wrong order."], "caution": "The crystal's structure or ground state is in some doubt; see the notes after the results.", "values": {"mean_charges_e": {"Co": 0.15, "V": 1.11, "Te": -0.39}, "charges_of_unlike_sites_e": {"Te1": -0.36, "Te2": -0.61, "Te3": -0.2}, "mean_basin_volumes_Å3": {"Co": 12.0, "V": 11.4, "Te": 31.7}}, "structure": {"cell": {"a": 14.262, "b": 3.629, "c": 8.95, "beta": 103.89}, "sites": [["Co", "2a", 0, 0, 0], ["V", "4i", 0.3151, 0, 0.6413], ["Te", "4i", 0.0375, 0, 0.2924], ["Te", "4i", 0.3216, 0, 0.3462], ["Te", "4i", 0.3709, 0, 0.9587]], "relaxed_in": "r²SCAN+rVV10", "starting_structure": "a calculated one from the Open Quantum Materials Database"}, "ground_state": {"method": "r²SCAN+rVV10", "program": "our DFT code", "energy_above_hull_meV_per_atom": 86, "magnetic_order": "antiferromagnetic", "kind_of_order_is_decided_in_this_method": false}, "notes_on_the_results": {"notes": ["The remaining notes are on the crystal's structure and ground state.", "The crystal's relaxation moved far from the starting structure.", "The magnetic order is undecided, since the lowest states are too close to rank with confidence."]}, "run_times": {"this_property": ["Our DFT code, r²SCAN+rVV10 single point with Bader charges (18 atoms, 216 k-points, spin-polarised): 95 s on 16 vCPUs (Intel Xeon)."]}}